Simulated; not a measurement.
{"formula": "Ba2Pd4PtSb3", "space_group": "P-4m2", "property": "relaxed structure and formation energy", "method": {"name": "r²SCAN", "program": "our DFT code", "known_error": "On compounds other than oxides and halides in our tests, it missed measured formation enthalpies by 0.06 eV per atom and volumes by 1.6% on average. Its competing phases and elements may have used any of our builds. Put on one zero, their energies agreed within 0.13 meV per atom in nine of ten, but about one magnetic run in fifty ended in another state."}, "notes": ["A learned potential took the relaxation's first steps, and DFT finished it. No distortion of lower symmetry was looked for, except any that an order of spins or orbitals brings, so the crystal may be unstable against one.", "The values with spin–orbit coupling rest on a further run, with no atom moved. All the others leave it out. In our tests on six compounds, our DFT code and VASP differed by 0.01 eV per atom on average in the coupling's effect on the formation energy.", "The hull is built from a list of measured and predicted phases of these elements, in the same method. Most of those were relaxed by a learned potential and then loosely by DFT, which in a few left the potential's cell as it was.", "In our tests the cohesive energies of 22 transition metals missed by 0.4 eV per atom on average, and a compound carries its elements' errors in proportion.", "The states at the Fermi level are averaged over about 0.1 eV.", "A label such as Pd1 counts that element's sites, in the structure's order.", "The formation energy is relative to bcc Ba, fcc Pd (ferromagnetic in r²SCAN, unlike the real metal; the moments lower that metal by about 10 meV per Pd atom), fcc Pt and rhombohedral Sb.", "Our list of phases has no other structure of this formula, so none was compared."], "structure": {"cell": {"a": 4.68, "c": 10.751}, "sites": [["Ba", "2g", 0, 0.5, 0.2583], ["Pd", "1a", 0, 0, 0], ["Pd", "1b", 0.5, 0.5, 0], ["Pd", "2g", 0, 0.5, 0.6261], ["Pt", "1c", 0.5, 0.5, 0.5], ["Sb", "1d", 0, 0, 0.5], ["Sb", "2g", 0, 0.5, 0.8757]], "relaxed_in": "r²SCAN", "before_relaxation": {"source": "a calculated one from the Alexandria database", "space_group": "P-4m2", "cell": {"a": 4.712, "c": 10.827}, "sites": [["Ba", "2g", 0, 0.5, 0.2584], ["Pd", "1a", 0, 0, 0], ["Pd", "1b", 0.5, 0.5, 0], ["Pd", "2g", 0, 0.5, 0.6278], ["Pt", "1c", 0.5, 0.5, 0.5], ["Sb", "1d", 0, 0, 0.5], ["Sb", "2g", 0, 0.5, 0.8764]]}}, "values": {"formation_energy_eV_per_atom": -0.756, "energy_above_hull_meV_per_atom": 69, "cohesive_energy_eV_per_atom": 4.14, "band_gap_eV": 0.0, "states_at_fermi_level_per_eV_per_atom": 0.57, "unenhanced_sommerfeld_coefficient_mJ_per_K2_per_mol_of_atoms": 1.34, "density_g_per_cm3": 8.89, "volume_Å3_per_atom": 23.55, "magnetic_order": "none", "formation_energy_with_spin_orbit_eV_per_atom": -0.744, "band_gap_with_spin_orbit_eV": 0.0, "states_at_fermi_level_with_spin_orbit_per_eV_per_atom": 0.59, "dimensions_of_bonding": 3, "is_polar": false, "nearest_neighbours_Å": {"Pd–Sb": 2.68, "Pd–Pt": 2.7, "Ba–Pt": 3.5}, "neighbours": {"Ba": "2 Pt at 3.50 Å, 6 Sb (2 at 3.50 and 4 at 3.61 Å) and 8 Pd (4 at 3.54 and 4 at 3.63 Å) [1 more Sb at 4.11 Å]", "Pd1 and Pd2": "4 Sb at 2.69 Å, 4 Pd at 3.31 Å and 4 Ba at 3.63 Å", "Pd3": "3 Sb (1 at 2.68 and 2 at 2.70 Å), 2 Pt at 2.70 Å and 4 Ba at 3.54 Å", "Pt": "4 Pd at 2.70 Å, 4 Sb at 3.31 Å and 4 Ba at 3.50 Å", "Sb1": "4 Pd at 2.70 Å, 4 Pt at 3.31 Å and 4 Ba at 3.50 Å", "Sb2": "5 Pd (1 at 2.68 and 4 at 2.69 Å) and 4 Ba at 3.61 Å [1 more Ba at 4.11 Å]"}, "lowest_mixture_of_other_formulas": [{"formula": "BaPd5Sb3", "space_group": "Cmcm", "share_of_atoms": 0.45, "formation_energy_eV_per_atom": -0.693, "structure_is_from": "Alexandria"}, {"formula": "BaPtSb", "space_group": "P-6m2", "share_of_atoms": 0.3, "formation_energy_eV_per_atom": -1.094, "structure_is_from": "the Materials Project"}, {"formula": "BaPd3Sb", "space_group": "I4_1md", "share_of_atoms": 0.25, "formation_energy_eV_per_atom": -0.74, "structure_is_by_analogy": true}], "energy_above_that_mixture_meV_per_atom": 69}, "notes_on_the_results": {"notes": ["No lower state came from starting with parallel or opposed spins."]}, "run_times": {"relaxation_and_ground_state": ["The learned potential PET-MAD, first guess at the structure, which DFT may not use (10 atoms): 10 s on 4 vCPUs (AMD EPYC).", "Our DFT code, r²SCAN single point, 8 runs: from 11 s (10 atoms, 128 k-points, light settings) to 66 s (20 atoms, 64 k-points, spin-polarised, light settings) on 4 vCPUs (AMD EPYC), summing to 3.9 min.", "Our DFT code, r²SCAN single point (20 atoms, 64 k-points, spin-polarised, light settings): 27 s on 16 vCPUs (AMD EPYC).", "Our DFT code, r²SCAN relaxation (10 atoms, 192 k-points, 4 steps): 11 s on 16 vCPUs (AMD EPYC).", "Our DFT code, r²SCAN single point with band energies (10 atoms, 196 k-points, bands at 111 k-points): 20 s on 16 vCPUs (AMD EPYC).", "Our DFT code, r²SCAN single point with density of states (10 atoms, 72 k-points, 576-point k-mesh for the density of states): 29 s on 4 vCPUs (AMD EPYC).", "Our DFT code, r²SCAN+SOC single point with density of states (10 atoms, 72 k-points, 576-point k-mesh for the density of states): 35 s on 16 vCPUs (AMD EPYC).", "Together these used 43 vCPU-minutes."]}}